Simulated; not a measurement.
{"formula": "RbV2IO8", "space_group": "C2/m", "property": "band gap", "method": {"name": "HSE06, without phonons or spin–orbit coupling, but for the values that name the coupling", "program": "dft", "known_error": "In our tests on 25 oxides of early transition metals to which it gave 2 to 4 eV, HSE06 missed the measured gap, mostly an edge of absorption, by 0.4 eV on average, and was usually too wide."}, "notes": ["The change that spin–orbit coupling makes to the gap is from HSE06 made self-consistent with it.", "Coordinates of k are in the reciprocal axes of the conventional cell."], "structure": {"cell": {"a": 8.886, "b": 5.744, "c": 8.228, "beta": 94.7}, "sites": [["Rb", "2a", 0, 0, 0], ["V", "4i", 0.376, 0, 0.7], ["I", "2c", 0, 0, 0.5], ["O", "4i", 0.2306, 0, 0.5455], ["O", "4i", 0.3141, 0, 0.8786], ["O", "8j", 0.0141, 0.2468, 0.3192]], "relaxed_in": "r²SCAN", "starting_structure": "a calculated one from the Alexandria database"}, "values": {"band_gap_eV": 2.54, "gap_type": "indirect", "valence_top_at": "Γ", "conduction_bottom_at": "zone-boundary point k = (1, 0, 0)", "least_direct_gap_eV": 2.96, "least_direct_gap_at": "zone-boundary point k = (1, 0, −0.5)", "band_gap_with_spin_orbit_eV": 2.45, "least_direct_gap_with_spin_orbit_eV": 2.86}, "ground_state": {"method": "r²SCAN", "program": "dft", "energy_above_hull_meV_per_atom": 78, "band_gap_eV": 1.83, "band_gap_with_spin_orbit_eV": 1.76, "magnetic_order": "none"}, "run_times": {"this_property": ["HSE06 single point with band energies, 2 runs (12 atoms): 10 s (18 k-points, bands at 1 k-point) and 31 s (48 k-points, bands at 3 k-points) on 16 vCPUs (Intel Xeon).", "HSE06+SOC single point with band energies (12 atoms, 18 k-points, bands at 1 k-point): 2.0 min on 16 vCPUs (Intel Xeon).", "Together these used 43 vCPU-minutes."]}}